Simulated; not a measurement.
{"formula": "CeCd(PO4)2", "space_group": "I-4m2", "property": "band gap", "method": {"name": "HSE06, without phonons or spin–orbit coupling, but for the values that name the coupling", "program": "dft", "known_error": "In our three tests on gaps that end in an empty f level, HSE06 without spin–orbit coupling lay 0 to 1.1 eV above the measured optical gap."}, "notes": ["HSE06's band edges were sought on its k-mesh, at points where the ground state's bands lie at or near their edges, and where its own levels pointed to a narrower gap. So a place that symmetry doesn't fix is usually taken from those bands, and is only rough.", "The change that spin–orbit coupling makes to the gap is from HSE06 made self-consistent with it.", "Coordinates of k are in the reciprocal axes of the conventional cell."], "values": {"band_gap_eV": 3.07, "gap_type": "indirect", "valence_top_at": "Γ", "conduction_bottom_at": "near k = (0.67, 0, 0)", "least_direct_gap_eV": 3.13, "least_direct_gap_at": "Γ", "band_gap_with_spin_orbit_eV": 2.94, "conduction_bottom_with_spin_orbit_at": "zone-boundary point k = (0.5, 0.5, 0.5)", "least_direct_gap_with_spin_orbit_eV": 2.99}, "structure": {"cell": {"a": 6.945, "c": 6.097}, "sites": [["Ce", "2a", 0, 0, 0], ["Cd", "2c", 0, 0.5, 0.25], ["P", "2b", 0, 0, 0.5], ["P", "2d", 0, 0.5, 0.75], ["O", "8i", 0.1723, 0, 0.6595], ["O", "8i", 0.3239, 0, 0.0958]], "relaxed_in": "r²SCAN", "starting_structure": "a calculated one, made by putting other elements into a structure from the Materials Project or the Crystallography Open Database and relaxing it with the learned potential PET-OMat"}, "ground_state": {"method": "r²SCAN", "program": "dft", "energy_above_hull_meV_per_atom": 0, "band_gap_eV": 1.76, "magnetic_order": "none"}, "run_times": {"this_property": ["HSE06 single point with band energies (12 atoms, 4×4×4 k-mesh, bands at 5 k-points): 32 s on 16 vCPUs (AMD EPYC).", "r²SCAN+SOC single point with band energies (12 atoms, 45 k-points, with a search for the band edges over many further k-points): 11 s on 16 vCPUs (AMD EPYC).", "HSE06+SOC single point with band energies (12 atoms, 4×4×4 k-mesh, bands at 1 k-point): 2.0 min on 16 vCPUs (AMD EPYC).", "Together these used 44 vCPU-minutes."]}}